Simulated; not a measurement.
{"formula": "CaAu4In5", "space_group": "C2/m", "property": "orbital make-up of the electronic states", "method": {"name": "r²SCAN, with Löwdin's projections of the states", "program": "our DFT code", "known_error": "In our tests on 61 crystals, our DFT code and VASP agreed within 0.05 eV on a centre and 1 point on a share nine times in ten, but another choice of orbitals often changes a share by 10 to 60% of itself, and typically moves a centre by 0.1 eV, or by 0.3 for an early metal's d and 0.7 for a metal's p."}, "notes": ["Our DFT code projects the states on free atoms' orbitals, made orthogonal by Löwdin's method, and our own script averages over energy, so counts and shares are approximate.", "A shell's centre is the mean energy of the middle 80% of its filled states, over all its element's atoms, and its marks are the means around their 10% and 90% points. Its count includes its share of the bonds, so a formally empty shell has one too.", "Energies are from the Fermi level, and states are counted down to −12 eV, or −17 for In 5s and In 5p. A shell may have gaps between its marks, so its centre is a mean and needn't be a level. Weight in a distant band can pull a mark far out, and the centre too.", "Densities of states are of both spins, and are converged to about 5%, except beside narrow peaks and in dips. Those at the Fermi level are averaged over about 0.1 eV, so beside a steep edge they take in its tail.", "The rest of the states lies in shells that aren't named, such as most elements' outer s, or in no orbital, as between the atoms. Most metals' empty p shells aren't projected on, so their neighbours' counts and shares take in part of that weight.", "The empty d shell of Ca is projected on for the shares, and not for the counts.", "The d shell of Ca is wide enough to take in part of the neighbours' states, so its weight at the Fermi level can be too high.", "These states are calculated without spin–orbit coupling, which would split Au 5d and In 5p."], "structure": {"cell": {"a": 14.064, "b": 4.731, "c": 7.041, "beta": 94.5}, "sites": [["Ca", "2a", 0, 0, 0], ["Au", "4i", 0.1715, 0, 0.7525], ["Au", "4i", 0.4776, 0, 0.738], ["In", "2c", 0, 0, 0.5], ["In", "4i", 0.3205, 0, 0.4823], ["In", "4i", 0.3328, 0, 0.0121]], "relaxed_in": "r²SCAN", "starting_structure": "a calculated one from the Alexandria database"}, "values": {"filled_shells": {"Au 5d": {"electrons_per_atom": 9.6, "centre_eV": -5.03, "lower_mark_eV": -6.0, "upper_mark_eV": -4.0}, "In 5s": {"electrons_per_atom": 1.3, "centre_eV": -5.49, "lower_mark_eV": -8.6, "upper_mark_eV": -1.2}, "In 5p": {"electrons_per_atom": 2.1, "centre_eV": -3.51, "lower_mark_eV": -7.4, "upper_mark_eV": -0.6}}, "states_at_the_fermi_level_per_eV_per_atom": 0.36, "mean_states_per_eV_per_atom_in_ranges_from_the_fermi_level": {"−1.5 to 0 eV": 0.33, "−0.3 to 0 eV": 0.35, "0 to 0.3 eV": 0.37, "0 to 1.5 eV": 0.38}, "shares_at_the_fermi_level_percent": {"In 5p": 51, "In 5s": 18, "Au 5d": 9, "Ca 3d": 9, "the rest": 13}, "states_at_the_fermi_level_per_eV_per_atom_of_its_element": {"Ca 3d": 0.31, "Au 5d": 0.083, "In 5s": 0.13, "In 5p": 0.37}}, "ground_state": {"method": "r²SCAN", "program": "our DFT code", "energy_above_hull_meV_per_atom": 80, "magnetic_order": "none"}, "notes_on_the_results": {"notes": ["Within 1.5 eV of the Fermi level the density of states, per eV and atom and averaged over about 0.1 eV, is highest (0.45) at +1.15 eV. Within 1.5 eV of the Fermi level it is lowest (0.26) at −0.45 eV."]}, "run_times": {"this_property": ["Our DFT code, r²SCAN single point with density of states, 2 runs (10 atoms, 320 k-points, 2,250-point k-mesh for the density of states): 96 s to 1.9 min each on 16 vCPUs (Intel Xeon).", "Of these, the runs added for the analysis of the shells (methods run: r²SCAN) used 26 vCPU-minutes.", "Of these, the runs added for the analysis of the Fermi level (methods run: r²SCAN) used 30 vCPU-minutes.", "A calculation may also rest on runs that weren't added for it."]}}